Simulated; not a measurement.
{"capacitor": "A film of wurtzite GaN (0001), 8 cation planes thick, at the polar bulk's lattice, between Nb-ended NbN(111) electrodes", "model": "It's a periodic stack at 0 K, which starts as one domain with abrupt, coherent interfaces, though the search may move their outermost anions. One slab of the electrode joins the film's top to the next image's bottom, which shorts the capacitor. The cell's area is 8.8 Å², each plane has 1 of the film's cations, and the electrodes are strained onto it. Unless a change is named, the film starts stoichiometric, in whole bilayers. Polarisation is counted from the flat, layered form's, so it points to the metal-polar face.", "method": "Plane-wave PAW DFT in VASP 6.6.1 at 520 eV, with 16 irreducible k-points, Gaussian smearing of 0.15 eV and no spin. For each face the learned potential PET-MAD proposed structures, from a basin-hopping search of the registry and the outermost atoms' places, at one orientation of the electrode. Where it found several low ones, they were ranked by three DFT steps each, in a film of 6 cation planes whose middle was held as in the bulk. The whole stack's atoms and its third cell vector were then relaxed in r²SCAN+rVV10, with PET-MAD proposing the steps. Every other method is a single point on that structure. A barrier is the distance from the Fermi level to the film's band edge, extrapolated to its outermost cations along the straight line of the electrostatic potential at its middle's atoms, whose slope is the field. In a polar (001) fluorite that line is fitted with a tail from each face, which falls to 31% a plane, so its field is the one that the middle would have without the faces' distortions. r²SCAN+rVV10's edges are those of a crystal that repeats the film's middle, on a Γ-centred mesh and without spin–orbit coupling. Each other method's edges are those, moved by its difference from r²SCAN+rVV10 in the bulk. r²SCAN+rVV10, PBEsol, LDA and RPBE, whose gaps are too small, are each self-consistent in the whole stack. The values with HSE06's edges keep r²SCAN+rVV10's potential and Fermi level in the stack. The polarisation is the Berry phase of the crystal that repeats the middle, and the displacement field adds the electrons' response to the film's field, by PBEsol's optical permittivity. A layer's offset is null where it lacks a fifth or more of the bulk's anions. A contact is a pair within 1.2 times the sum of its covalent radii, and isn't a bond where anions lie between two metals.", "known_errors": "These ideal interfaces miss our marks against measured ones, which are rough, oxidised and full of defects. Our 52 barriers with HSE06's edges are a mean of 0.6 eV (28%) off, counting three that we couldn't calculate as wholly wrong, and their changes between electrodes 0.47 eV (94%), with 71% of signs right. In GaN the Fermi level always came out too near the valence band, by up to 1.2 eV. In our own tests, HSE06 in the whole stack differed from its edges alone by a mean of 0.15 eV, and by up to 0.7 (25%). An electrode twice as thick moved two stacks' barriers by up to 0.07 eV (3%), and Quantum ESPRESSO matched VASP's PBEsol barriers to a mean of 0.01 eV (under 1%). The barriers' changes on switching also miss our mark. Eight are a mean of 0.7 eV (130%) from measured ones, which is worse than guessing no change. SrRuO₃'s screening length on BaTiO₃ is 2.1 and 3.4 times two measured ones. An electrode twice as thick moved two stacks' changes by 0.05 eV (14 and 10%). Faces of nearly the same energy can have very different barriers, and the search can miss a lower one. Between HfO₂, Hf₀.₅Zr₀.₅O₂ and ZrO₂ on one electrode, beyond the usual shift between those films, 30% of the barriers differed by over 0.25 eV (14% of their mean), and the worst by 2.5 eV, which can reverse the change on switching. So such a difference may come from the face that was found, and not from the film or electrode.", "numerical_checks": "The relaxation took 6 DFT points, and left a largest force of 0.018 eV/Å. A single point with spin ended with no moment over 0.05 µB. A finer k-mesh moves PBEsol's barriers by up to 0.020 eV (1.0% of its gap), and the voltage across the film from -0.535 to -0.509 V (by 5%).", "doubts": ["Some of these results are doubtful; see the notes after them."], "the_film's_bulk": {"lattice": "stress-free", "atoms_in_its_cell": 4, "that_cell's_r²SCAN+rVV10_edges_A": [3.181, 3.181, 5.181], "angles_deg": [90.0, 90.0, 120.0], "gaps_eV": {"r²SCAN+rVV10": 2.32, "PBEsol": 1.91, "LDA": 1.96, "RPBE": 2.01, "TASK": 3.0, "HSE06": 3.25}, "the_polar_phase's_r²SCAN+rVV10_polarisation_across_the_film_uC_per_cm2": 133.9, "its_PBEsol_optical_permittivity": 5.9}, "the_electrodes": {"crystal": "rock-salt NbN", "face": "Nb-ended NbN(111)", "r²SCAN+rVV10_bulk_a_b_c_A": [4.403, 4.403, 4.403], "principal_strains_to_fit_the_film_percent": [2.2, 2.2], "atomic_planes": 7, "atoms_in_its_first_plane": {"Nb": 1}}, "on_switching": {"about": "The downward state is the upward one inverted. Each polarity has its own lowest interfaces, so these include any change in their bonding or registry, which a real electrode may not follow. The effective screening length is ε₀ times the barrier's change over the displacement field's, and is negative where that bonding outweighs the imperfect screening.", "either_electrode": {"electron_barrier_with_the_polarisation_pointing_away_less_towards_it_eV": {"r²SCAN+rVV10": 0.46, "PBEsol": 0.54, "LDA": 0.55, "RPBE": 0.5, "the_methods_agree_in_sign": "yes", "PBEsol_on_a_finer_k-mesh": 0.51}, "r²SCAN+rVV10_effective_screening_length_A": 0.016}}, "polarised_upwards": {"outcome": "It stays polar, with 99% of the bulk's polarisation across its middle.", "between_the_outermost_cation_planes_A": 18.0, "barriers_at_the_bottom_and_top_eV": {"HSE06's edges on r²SCAN+rVV10's line-up": {"for_electrons": [1.02, 0.56], "for_holes": [2.25, 2.72]}, "r²SCAN+rVV10": {"for_electrons": [0.65, 0.19], "for_holes": [1.69, 2.15]}, "PBEsol": {"for_electrons": [0.48, -0.06], "for_holes": [1.46, 1.99]}, "LDA": {"for_electrons": [0.52, -0.03], "for_holes": [1.47, 2.02]}, "RPBE": {"for_electrons": [0.51, 0.01], "for_holes": [1.53, 2.02]}, "PBEsol_on_a_finer_k-mesh": {"for_electrons": [0.46, -0.05], "for_holes": [1.48, 1.99]}}, "upward_field_in_the_film_MV_per_cm": {"r²SCAN+rVV10": -2.6, "PBEsol": -3.0, "LDA": -3.1, "RPBE": -2.8}, "r²SCAN+rVV10_in_the_middle": {"upward_polarisation_of_its_structure_at_no_field_uC_per_cm2": 132.7, "upward_displacement_field_uC_per_cm2": 131.4, "strain_across_the_film_percent": -0.2}, "r²SCAN+rVV10_cation_planes_from_the_bottom": {"height_A": [0.0, 2.6, 5.18, 7.76, 10.35, 12.94, 15.55, 18.0], "cations'_offset_above_their_layer's_anions_A": [0.62, 0.63, 0.63, 0.63, 0.63, 0.63, 0.65, -1.89], "that_offset_in_the_bulk_A": [0.64, 0.64, 0.64, 0.64, 0.64, 0.64, 0.64, 0.64], "states_at_the_Fermi_level_per_eV_and_cation": [0.027, 0.0024, 0.00049, 0.00016, 0.00076, 0.0037, 0.046, 0.16], "cations'_mean_Bader_charge_e": [1.6, 1.61, 1.62, 1.62, 1.62, 1.62, 1.35, 0.27]}, "r²SCAN+rVV10_interfaces": {"bottom": {"outermost_cations_to_the_electrode's_first_plane_A": 2.75, "that_plane's_buckling_A": 0.0, "outermost_non-metals'_heights_beyond_those_cations_A": {"N": [0.62]}, "contacts_from_the_film_to_the_electrode": [{"pair": "N–Nb", "per_nm2": 11.4, "shortest_and_mean_A": [2.13, 2.13]}, {"pair": "Ga–Nb", "per_nm2": 34.2, "shortest_and_mean_A": [3.31, 3.31]}], "Bader_charge_of_the_electrode's_nearer_half_e_per_nm2": 5.17, "outermost_non-metals'_mean_Bader_charges_e": {"N": -1.63}, "search": "Of 192 structures relaxed on PET-MAD, no other was distinct and low enough to try in DFT."}, "top": {"outermost_cations_to_the_electrode's_first_plane_A": 3.0, "that_plane's_buckling_A": 0.0, "outermost_non-metals'_heights_beyond_those_cations_A": {"N": [1.89]}, "contacts_from_the_film_to_the_electrode": [{"pair": "N–Nb", "per_nm2": 34.2, "shortest_and_mean_A": [2.14, 2.15]}], "the_film_is_reconstructed_here": "Its outermost cations lie up to 1.8 Å from the bulk's sites.", "this_face_has_reacted": "The electrode took 1 of the film's N in each cell, against 1 of its cations in a plane.", "Bader_charge_of_the_electrode's_nearer_half_e_per_nm2": 12.72, "outermost_non-metals'_mean_Bader_charges_e": {"N": -1.59}, "search": "PET-MAD relaxed 192 structures, and DFT tried 4. In J/m² over the chosen one they had 0.00, 0.24, 0.59, 0.42 in r²SCAN+rVV10, roughly, and 0.00, 0.09, 0.26, 0.26 on PET-MAD."}}, "r²SCAN+rVV10_structure": {"formula": "Ga8N11Nb4", "cell_A": [[3.181, 0.0, 0.0], [-1.591, 2.755, 0.0], [1.572, -0.948, 31.026]], "atoms_x_y_z_A": "Nb -1.57 2.75 -5.05; N 1.61 0.91 -3.80; Nb 0.01 1.82 -2.75; N 0.01 1.82 -0.62; Ga -1.58 2.74 0.00; N 1.58 2.75 1.96; Ga 1.58 0.91 2.60; N 1.58 0.91 4.55; Ga 1.58 2.75 5.18; N 1.58 2.75 7.13; Ga 1.58 0.91 7.76; N 1.58 0.92 9.72; Ga 1.57 2.75 10.35; N 1.58 2.75 12.31; Ga 1.58 0.91 12.94; N 1.59 0.91 14.89; Ga 1.59 2.75 15.55; Ga -1.57 2.73 18.00; N 1.60 2.73 19.89; Nb 1.60 0.89 21.00; N 0.02 1.81 22.21; Nb -1.56 2.75 23.32; N 1.59 0.88 24.71"}}, "notes_on_the_results": {"doubts": ["In this stack, the top face reacted in the search and isn't abrupt, as the electrode took 1 of the film's N in each cell, against 1 of its cations in a plane.", "In this stack, in r²SCAN+rVV10 a band edge at a face is within 0.3 eV of the Fermi level or past it, so carriers may spill into the film and screen it more than they would with the true gap."]}, "run_times": ["r²SCAN+rVV10 relaxation of the film's bulk crystal in VASP (4 atoms): 376 s on 32 vCPUs (AMD EPYC).", "r²SCAN+rVV10, PBEsol, LDA, RPBE, TASK band edges of the film's bulk crystal in VASP (4 atoms): 32 s on 32 vCPUs (AMD EPYC).", "HSE06 band edges of the film's bulk crystal in VASP (4 atoms): 191 s on 32 vCPUs (AMD EPYC).", "r²SCAN+rVV10 Berry phases and PBEsol optical permittivity of the film's bulk crystal in VASP (4 atoms): 230 s on 32 vCPUs (AMD EPYC).", "r²SCAN+rVV10 relaxation of an electrode's bulk crystal in VASP (8 atoms): 891 s on 16 vCPUs (AMD EPYC).", "search for an interface's structure with the learned potential PET-MAD, 2 runs (15 atoms): 71 to 81 s each on 32 vCPUs (AMD EPYC).", "first relaxation of a capacitor with the learned potential PET-MAD, 5 runs (19 to 23 atoms): 13 to 17 s each on 8 vCPUs (AMD EPYC, Intel Xeon).", "r²SCAN+rVV10 relaxation of a capacitor in VASP, with steps from PET-MAD, 5 runs (19 to 23 atoms): 478 to 815 s each on 32 vCPUs (AMD EPYC, Intel Xeon).", "r²SCAN+rVV10 single point of a capacitor in VASP, with Bader charges by critic2 (23 atoms): 224 s on 32 vCPUs (AMD EPYC).", "PBEsol, LDA, RPBE single points of a capacitor in VASP (23 atoms): 163 s on 32 vCPUs (AMD EPYC).", "PBEsol single point of a capacitor in VASP (23 atoms): 207 s on 32 vCPUs (AMD EPYC).", "r²SCAN+rVV10 single point of a capacitor with spin in VASP (23 atoms): 520 s on 32 vCPUs (AMD EPYC).", "single points of a capacitor in VASP, with no result: 316 s on 32 vCPUs (AMD EPYC).", "r²SCAN+rVV10 band edges and Berry phase of a crystal that repeats the film's middle in VASP (4 atoms): 29 s on 32 vCPUs (Intel Xeon)."]}